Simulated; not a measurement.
{"film": "amorphous SiO₂ with one OH group to six Si", "gas": "NO", "method": "Plane-wave PAW DFT in VASP 6.6.1, at Γ, in fixed periodic cells with one neutral molecule or atom of the gas. The learned potential PET-MAD-S 1.6, with D3, proposed the sites and paths, and chose the optimiser's steps. It knows no spin, so it was shown N₂ in place of NO. The search can therefore miss places where NO takes an electron from the film or reacts with it. Any structure here was then relaxed on r²SCAN+rVV10's own forces, with a cutoff of 400 eV and VASP's standard PAW datasets for most non-metals. Those settings also gave the vibrations, and leave multiple bonds such as N₂'s about 1% too long. Energies are single points at those structures, with more accurate datasets and a cutoff of 600 eV, in r²SCAN+rVV10, rev-vdW-DF2, PBE0-D3(BJ) and r²SCAN. The last lacks long-range dispersion, and any of them may prefer another site or path than the first's. NO is held in its doublet, and DFT tried it both ways round at each proposed place. Energies have no zero-point or thermal term, unless they say so.", "cells": "The film is modelled by 5 periodic cells, with no surface, which were chosen from 12 for a low energy and a wide gap. Each was built from chosen groups, with no dangling bond, by Wooten, Winer and Weaire's bond switching on our own rough springs, at a chosen 2.15 g/cm³, so its chemistry is assumed, and a deposited film has more defects. The learned potential PET-MAD-S 1.6 then relaxed each, with or without a brief anneal, and kept whichever of 60 or more local disturbances lowered it, and r²SCAN+rVV10 relaxed it to zero stress. This case tried 5 of them, with their atoms relaxed again in VASP.", "check_against_measurements": "This case has no verdict of its own. r²SCAN+rVV10's medians, with zero-point energy, were compared with measurements by marks that were set beforehand. Plain, melt-quenched amorphous SiO₂ passes, against silica glass. For He, Ne, H₂, O₂, Ar and N₂ the barriers to diffusion are off by 0.11 eV (14%) on average, and the permeabilities, at 200 to 1,000 °C, by a factor of 5. With Kr too, the permeabilities' activation energies are off by 0.16 eV (19%). Ar's barriers are too high, and O₂'s and N₂'s too low. SiO₂ of ordinary density that was built by bond switching is too open: its permeabilities are about 30 times too high, and their activation energies just miss their mark of 25%. A looser set of four barriers to diffusion, whose real films may differ from these cells, is off by 44%, and misses its mark of 35%. He's in amorphous ZrSiO₄ is within 1%, and water's is too low by under 10% in SiO₂ and by about a quarter in porous SiCOH, but H₂'s in hydrogenated carbon is six times too high. Against membranes that probably have pores or defects, with no mark, the activation energies of He and H₂ in SiC:H are six to eight times too high, and in the most methylated SiCOH, He's is about 20% too high and CO₂'s a third of the measured one. So a deposited film may pass a gas far more easily than these cells do.", "known_errors": "These are of the barrier to permeation in r²SCAN+rVV10, with percentages of the values' mean size. A case's cells scatter by 0.42 eV (37%) on average, as a standard deviation, so a median of five is itself rough. In cells of 22 films, nearly all of light elements, eight k-points or single points in a second code (our DFT code) each moved it by under 0.01 eV (under 1%) on average. Relaxing at the final settings moved it by 0.02 eV (1%), mostly through one cell that fell by a fifth. In the learned potential, eight copies of the cell with one molecule lowered it by 0.04 eV (3%) on average, and by up to 0.12 eV, in the 20 that converged. A harder search from another seed gave the same value, to 0.03 eV, in 24 of 28 cells, a lower one in two, a higher one in one, and no path in one. ", "film_alone": {"atoms_in_a_cell": {"Si": 36, "O": 75, "H": 6}, "density_g_per_cm3": 2.19, "median_gap_at_Γ_eV": {"r²SCAN+rVV10": 6.13, "rev-vdW-DF2": 5.36, "PBE0-D3(BJ)": 8.2, "r²SCAN": 6.26}}, "definitions": "A cell's path is the lowest that was found on which the gas can go on without end, in any one direction, through the periodic film. A window is a narrow place between two voids, and a top is a maximum of the energy along a path. The barrier to permeation is the highest top's energy minus the free gas's, and is negative where the whole path lies below that. The barrier to diffusion is that top's energy minus the cell's lowest site's, for a gas that has come to equilibrium among the sites. The gas has to stay whole, with no new covalent bond, though it may bind to a metal's ion, and H₂O, NH₃, HF and H₂ to any cation. Nothing here includes pinholes, cracks, grain boundaries, pores wider than a cell or transport after a reaction, any of which can carry far more in a real film. The potential searched the windows, dropping any hop in which the gas reacts, and it alone shows that a path joins up. DFT converged those of its tops that could be the highest, and their rivals, and then relaxed to both sides of the highest. A ring is a loop of the film's bonds at that top. The gas is followed in straight lines from the top to the minima on both sides, and may cross the smallest ring well before or after the top, which counts only if that ring is still whole. A larger ring is also named if one was found around the gas at the top. A top's lowest vibration is taken for the one along the path, and is left out. The gas's vibrations are harmonic, with the film held. One whose force constant is negative or under 0.05 eV/Å² is listed as soft, and is raised to that wherever it's used. The film's strain energy is that of its atoms as they stand, with the gas taken away, minus the relaxed film's. Two of the film's atoms count as bonded up to 0.33 Å beyond their covalent radii's sum, but not a metal to a metal, Si or Ge, nor two cations that only share an edge. A bond is listed as broken or made only if their distance also changes by more than 0.5 Å.", "cells_with_a_value": 5, "doubts": ["Some of these results are doubtful; see the notes after them."], "median_barrier_to_permeation_eV": {"r²SCAN+rVV10": 0.47, "rev-vdW-DF2": 0.52, "PBE0-D3(BJ)": 0.63, "r²SCAN": 0.74}, "methods_with_dispersion_agree_on_that": {"on_the_sign": true, "spread_eV": 0.16, "as_a_percent_of_r²SCAN+rVV10's": 34}, "median_barrier_to_diffusion_eV": {"r²SCAN+rVV10": 0.83, "rev-vdW-DF2": 0.8, "PBE0-D3(BJ)": 0.89, "r²SCAN": 0.86}, "r²SCAN+rVV10's_medians_with_the_gas's_zero-point_energy_eV": {"permeation": 0.51, "diffusion": 0.84}, "rough_permeability": {"about": "By transition-state theory at each cell's highest top alone: (kT/h) × (q_top/q_gas) × exp(−E/kT) × L²/(3V) ÷ RT. E is the barrier to permeation with no zero-point energy, L the path's repeat and V the cell's volume. q_top is the partition function of the gas's vibrations there, less the lowest, and q_gas the free ideal gas's in a unit volume, both from the bottoms of their wells. Every method takes r²SCAN+rVV10's vibrations. For a dilute gas, the flux through a film is this times the difference in pressure, divided by the thickness. It leaves out other paths and tops, tunnelling, the film's own motion and any change in the film on heating. It's therefore uncertain by a power of ten at best, and by many where the barrier is high, the film is cold or the cells differ.", "median_log10_of_mol_per_m_s_Pa": {"25 °C": {"r²SCAN+rVV10": -24.0, "rev-vdW-DF2": -24.9, "PBE0-D3(BJ)": -26.7, "r²SCAN": -28.5}, "200 °C": {"r²SCAN+rVV10": -20.8, "rev-vdW-DF2": -21.3, "PBE0-D3(BJ)": -22.5, "r²SCAN": -23.6}, "400 °C": {"r²SCAN+rVV10": -19.0, "rev-vdW-DF2": -19.4, "PBE0-D3(BJ)": -20.2, "r²SCAN": -21.0}}, "r²SCAN+rVV10's_in_each_cell": {"25 °C": [-33.7, -17.1, -29.0, -19.0, -24.0], "200 °C": [-27.1, -16.4, -23.9, -17.5, -20.8], "400 °C": [-23.8, -16.0, -21.2, -16.7, -19.0]}}, "by_cell": {"cell 1": {"search": "The potential tried 74 windows and relaxed 48 hops among 56 sites, in 38,949 force calls. The path repeats after 11.8 Å. DFT was run at 2 of its 2 tops, and at 3 of rival paths.", "highest_top": {"energy_above_the_free_gas_eV": {"r²SCAN+rVV10": 0.99, "rev-vdW-DF2": 1.09, "PBE0-D3(BJ)": 1.25, "r²SCAN": 1.27}, "r²SCAN+rVV10": {"it_is": "a converged saddle", "zero-point_energy_above_the_free_gas's_eV": 0.06, "gas's_wavenumbers_per_cm": [210, 250, 300, 310, 1940], "gas's_bonds_Å": [1.169], "nearest_contacts_Å": "N···O 2.40, O···O 2.53, O···O 2.58, N···O 2.63, O···O 2.70, O···O 2.70", "gas's_Bader_charge": -0.07, "gas's_share_of_its_free_spin": 0.96, "from_its_centre_to_the_untouched_film's_nearest_atom_Å": 1.96, "film's_largest_move_Å": "O 0.61", "film's_strain_energy_eV": 0.36, "film's_bonds_changed": "none", "gas's_atoms_from_its_centre_Å": "N 0.61 0.03 0.12; O -0.53 -0.03 -0.11", "film's_atoms_within_4_Å_of_that_centre": "O -0.70 1.64 1.79; O 1.35 -1.44 -1.63; O 0.11 2.52 -0.53; O -0.55 -0.99 2.41; O 0.26 -2.64 0.46; O 0.15 0.74 -2.61; Si 0.23 -2.51 -1.14; O -1.19 -1.97 -1.67; Si 0.18 2.77 1.05; Si -1.23 0.44 2.72; Si 0.52 2.23 -2.05; Si 0.12 -2.40 2.05; Si 1.13 -0.51 -2.95; O 1.72 2.85 1.56; O -2.82 0.25 2.60; O 2.15 2.36 -2.15"}}, "barrier_to_diffusion_eV": {"r²SCAN+rVV10": 1.33, "rev-vdW-DF2": 1.4, "PBE0-D3(BJ)": 1.55, "r²SCAN": 1.41}, "the_step_across_that_top_in_r²SCAN+rVV10": {"gas's_move_Å": 5.6, "film's_largest_move_Å": 0.3, "smallest_ring_found_that_the_gas_passes_through": "Si₆O₆", "top_above_the_minima_on_its_two_sides,_at_the_relaxations'_settings_eV": [0.96, 1.32]}}, "cell 2": {"search": "The potential tried 73 windows and relaxed 33 hops among 46 sites, in 28,215 force calls. The path repeats after 11.9 Å. DFT was run at 2 of its 6 tops, and at 3 of rival paths. It found a dip beside the highest, and so searched on beyond that.", "highest_top": {"energy_above_the_free_gas_eV": {"r²SCAN+rVV10": 0.06, "rev-vdW-DF2": 0.21, "PBE0-D3(BJ)": 0.21, "r²SCAN": 0.31}, "r²SCAN+rVV10": {"zero-point_energy_above_the_free_gas's_eV": 0.04, "gas's_wavenumbers_per_cm": [110, 130, 200, 240, 1970], "gas's_bonds_Å": [1.167], "nearest_contacts_Å": "N···O 2.58, O···O 2.66, O···O 2.74, O···O 2.78, N···O 2.81, N···O 2.99", "gas's_Bader_charge": -0.03, "gas's_share_of_its_free_spin": 0.97, "from_its_centre_to_the_untouched_film's_nearest_atom_Å": 2.35, "film's_largest_move_Å": "O 0.28", "film's_strain_energy_eV": 0.11, "film's_bonds_changed": "none", "gas's_atoms_from_its_centre_Å": "N 0.30 0.35 0.41; O -0.26 -0.31 -0.36", "film's_atoms_within_4_Å_of_that_centre": "O 2.01 0.24 -1.63; O -1.71 1.61 1.41; O -2.67 0.89 -0.85; O 2.83 -0.83 0.66; Si -2.94 0.76 0.72; O -1.35 -2.83 0.12; O -2.88 -0.80 1.12; O -0.93 -1.76 2.55; O 0.42 2.30 -2.27; H -1.31 3.00 0.07; Si -2.04 -2.15 1.45; Si 3.13 -0.68 -0.92; O -0.10 0.65 3.36; Si 1.89 1.64 -2.39; Si 2.39 -1.95 1.74; O 1.47 -3.07 1.04; O 1.63 -1.24 2.96; Si 0.12 -0.95 3.47; Si -1.31 1.65 3.00; O -1.31 3.61 -0.68"}}, "barrier_to_diffusion_eV": {"r²SCAN+rVV10": 0.44, "rev-vdW-DF2": 0.57, "PBE0-D3(BJ)": 0.53, "r²SCAN": 0.48}, "the_step_across_that_top_in_r²SCAN+rVV10": {"gas's_move_Å": 2.5, "film's_largest_move_Å": 0.9, "smallest_ring_found_that_the_gas_passes_through": "Si₁₃O₁₃", "top_above_the_minima_on_its_two_sides,_at_the_relaxations'_settings_eV": [0.24, 0.07]}}, "cell 3": {"search": "The potential tried 73 windows and relaxed 77 hops among 53 sites, in 47,891 force calls. The path repeats after 16.5 Å. DFT was run at 3 of its 9 tops, and at 4 of rival paths.", "highest_top": {"energy_above_the_free_gas_eV": {"r²SCAN+rVV10": 0.76, "rev-vdW-DF2": 0.85, "PBE0-D3(BJ)": 0.93, "r²SCAN": 1.02}, "r²SCAN+rVV10": {"it_is": "the highest of a few structures that were relaxed across the path, as no saddle converged near the proposed one", "zero-point_energy_above_the_free_gas's_eV": 0.05, "gas's_wavenumbers_per_cm": [130, 180, 190, 290, 1980], "gas's_bonds_Å": [1.163], "nearest_contacts_Å": "O···H 2.38, O···O 2.41, N···O 2.50, O···O 2.66, O···O 2.73, O···O 2.95", "gas's_Bader_charge": -0.03, "gas's_share_of_its_free_spin": 0.96, "from_its_centre_to_the_untouched_film's_nearest_atom_Å": 2.02, "film's_largest_move_Å": "H 0.90", "film's_strain_energy_eV": 0.4, "film's_bonds_changed": "none", "gas's_atoms_from_its_centre_Å": "N -0.59 0.02 0.20; O 0.51 -0.02 -0.18", "film's_atoms_within_4_Å_of_that_centre": "O -0.22 -1.68 -1.76; O -0.14 2.46 -0.09; O 1.27 -1.08 2.14; H 1.54 0.42 -2.27; O 1.31 1.56 1.90; Si 0.86 0.32 2.82; O 0.43 -3.01 0.43; Si 1.02 2.85 0.98; Si -1.68 -1.34 -2.39; O -0.75 0.34 3.15; Si 0.42 -3.07 -1.20; O -1.69 0.18 -2.92; O 2.28 1.05 -2.28; Si 0.87 -2.64 1.96; O -2.87 -1.49 -1.28; Si -1.60 3.06 -0.47; O -2.81 2.35 0.36; H 1.22 2.74 -2.29; O -1.85 2.74 -2.02"}}, "barrier_to_diffusion_eV": {"r²SCAN+rVV10": 1.13, "rev-vdW-DF2": 1.17, "PBE0-D3(BJ)": 1.19, "r²SCAN": 1.14}, "the_step_across_that_top_in_r²SCAN+rVV10": {"gas's_move_Å": 4.8, "film's_largest_move_Å": 1.3, "smallest_ring_found_that_the_gas_passes_through": "Si₇O₇", "top_above_the_minima_on_its_two_sides,_at_the_relaxations'_settings_eV": [1.02, 0.3]}}, "cell 4": {"search": "The potential tried 71 windows and relaxed 18 hops among 53 sites, in 18,456 force calls. The path repeats after 12.1 Å. DFT was run at 1 of its 3 tops, and at 0 of rival paths.", "highest_top": {"energy_above_the_free_gas_eV": {"r²SCAN+rVV10": 0.18, "rev-vdW-DF2": 0.34, "PBE0-D3(BJ)": 0.32, "r²SCAN": 0.42}, "r²SCAN+rVV10": {"it_is": "a converged saddle", "zero-point_energy_above_the_free_gas's_eV": 0.04, "gas's_wavenumbers_per_cm": [70, 110, 220, 260, 1970], "gas's_bonds_Å": [1.166], "nearest_contacts_Å": "N···O 2.51, O···O 2.56, N···O 2.64, O···O 2.70, O···O 3.01, N···O 3.08", "gas's_Bader_charge": -0.04, "gas's_share_of_its_free_spin": 0.97, "from_its_centre_to_the_untouched_film's_nearest_atom_Å": 2.34, "film's_largest_move_Å": "O 0.56", "film's_strain_energy_eV": 0.2, "film's_bonds_changed": "none", "gas's_atoms_from_its_centre_Å": "N -0.25 0.55 -0.16; O 0.22 -0.48 0.14", "film's_atoms_within_4_Å_of_that_centre": "O 0.74 1.66 1.86; O -0.78 -0.38 2.65; O -1.28 -0.11 -2.50; O 0.26 -2.20 -1.75; O 2.16 -0.46 -2.16; Si 0.29 0.73 3.10; Si -1.02 -1.72 -2.59; O -3.20 -0.36 0.66; O 0.74 1.63 -2.88; Si 1.85 -2.04 -2.08; Si -0.81 1.28 -3.21; Si 0.90 3.17 1.35; O 1.66 3.25 -0.05; Si 2.23 1.03 -2.71; H -3.69 -1.14 0.35; O 2.76 -2.58 -0.88; O 1.61 -0.05 3.58"}}, "barrier_to_diffusion_eV": {"r²SCAN+rVV10": 0.54, "rev-vdW-DF2": 0.65, "PBE0-D3(BJ)": 0.61, "r²SCAN": 0.57}, "the_step_across_that_top_in_r²SCAN+rVV10": {"gas's_move_Å": 3.0, "film's_largest_move_Å": 0.8, "smallest_ring_found_that_the_gas_passes_through": "Si₉O₉", "larger_ring_found_around_the_gas_at_the_top": "Si₁₀O₁₀", "top_above_the_minima_on_its_two_sides,_at_the_relaxations'_settings_eV": [0.18, 0.12]}}, "cell 5": {"search": "The potential tried 71 windows and relaxed 18 hops among 44 sites, in 19,094 force calls. The path repeats after 12.0 Å. DFT was run at 2 of its 5 tops, and at 2 of rival paths. It found a dip beside the highest, and so searched on beyond that.", "highest_top": {"energy_above_the_free_gas_eV": {"r²SCAN+rVV10": 0.47, "rev-vdW-DF2": 0.52, "PBE0-D3(BJ)": 0.63, "r²SCAN": 0.74}, "r²SCAN+rVV10": {"it_is": "the highest of a few structures that were relaxed across the path, as no saddle converged near the proposed one", "zero-point_energy_above_the_free_gas's_eV": 0.04, "gas's_wavenumbers_per_cm": [100, 150, 200, 240, 1930], "gas's_bonds_Å": [1.171], "nearest_contacts_Å": "O···H 2.03, N···O 2.50, O···O 2.64, N···O 2.72, O···O 2.99, O···O 3.05", "gas's_Bader_charge": -0.04, "gas's_share_of_its_free_spin": 0.97, "from_its_centre_to_the_untouched_film's_nearest_atom_Å": 1.18, "film's_largest_move_Å": "H 2.95", "film's_strain_energy_eV": 0.64, "film's_bonds_changed": "none", "gas's_atoms_from_its_centre_Å": "N -0.13 -0.57 0.22; O 0.12 0.50 -0.19", "film's_atoms_within_4_Å_of_that_centre": "H -0.54 2.35 0.34; O 1.88 -0.73 1.70; O -1.82 0.81 -1.97; O -2.22 -1.61 -1.19; O 0.20 1.07 2.80; Si -1.80 -0.73 -2.48; O 2.85 -1.16 -0.72; O -0.30 -1.04 -3.00; Si 3.18 -0.55 0.75; Si 1.50 0.14 3.02; O -0.98 3.20 0.47; O -2.08 -0.14 2.76; O 3.37 1.05 0.62; O 2.13 0.02 -2.98; H -2.30 -2.57 -1.31; Si -1.31 1.14 3.37; Si -1.79 2.25 -2.68; O -0.39 3.05 -2.47"}}, "barrier_to_diffusion_eV": {"r²SCAN+rVV10": 0.83, "rev-vdW-DF2": 0.8, "PBE0-D3(BJ)": 0.89, "r²SCAN": 0.86}}}, "notes_on_the_results": {"doubts": ["The relaxations from the two sides of cell 5's highest top ended in about the same place, so DFT hasn't shown what it joins."]}, "run_times": ["r²SCAN+rVV10 relaxation and vibrations of the free gas, in VASP (2 atoms): 623 s on 16 vCPUs (Intel Xeon).", "single points in r²SCAN+rVV10, then rev-vdW-DF2, then r²SCAN, then PBE0-D3(BJ), in VASP, 16 runs (2 to 119 atoms): 379 to 4,622 s each on 16 vCPUs (AMD EPYC, Intel Xeon).", "r²SCAN+rVV10 relaxation of the film alone, in VASP, 10 runs (117 atoms): 204 to 950 s each on 16 vCPUs (AMD EPYC, Intel Xeon).", "the search for sites and paths with the learned potential PET-MAD-S 1.6, 5 runs (119 atoms): 2,193 to 7,813 s each on 16 vCPUs (AMD EPYC, Intel Xeon).", "r²SCAN+rVV10 relaxation of the gas at a site, in VASP, 38 runs (119 atoms): 404 to 12,824 s each on 16 vCPUs (AMD EPYC, Intel Xeon).", "r²SCAN+rVV10 search for the saddle at a top, in VASP, 47 runs (119 atoms): 937 to 15,827 s each on 16 vCPUs (AMD EPYC, Intel Xeon).", "r²SCAN+rVV10 relaxations from both sides of the highest top, in VASP, 6 runs (119 atoms): 1,190 to 5,704 s each on 16 vCPUs (AMD EPYC, Intel Xeon).", "single points in r²SCAN+rVV10, in VASP, 10 runs (117 atoms): 220 to 533 s each on 16 vCPUs (AMD EPYC, Intel Xeon).", "r²SCAN+rVV10 vibrations of the gas in the held film, in VASP, 10 runs (119 atoms): 2,036 to 3,249 s each on 16 vCPUs (AMD EPYC, Intel Xeon)."]}